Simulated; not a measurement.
{"formula": "BaMn2F6", "space_group": "P-31m", "property": "surface energy and band edges", "of": {"face": "(1 1 -2 0)", "termination": "2 F, with F at 0.31 Å beneath it as cut"}, "method": {"name": "r²SCAN+U (U = 1.7 eV on Mn) on a slab, with HSE06 for the band edges that are marked so", "program": "dft", "known_error": "Magnets with a gap are untested, and on ten faces of other crystals ionisation energies were on average 0.8 eV too low in r²SCAN and 0.4 eV off in HSE06, and up to 1.7 and 1.1 too low. No slab in those tests had a U."}, "notes": ["The slab was started in the crystal's magnetic order, and no other was tried at the face.", "The moments are sizes, for each element's outermost atoms, however deep those lie. Each is within a sphere whose radius is about 0.4 of its atom's shortest bond, so a change in that bond at the face changes the value by that alone.", "The cut breaks 7.4 Mn–F (2.12 Å) and 3.7 Ba–F (2.62 Å) bonds per nm², for the two new faces together.", "With a U, the d or f electrons at a face may have several states, and no other was sought.", "The slab is bare and stoichiometric. A learned potential (PET-OMat) chose its cut and starting positions, from which r²SCAN+U relaxed it, with its middle held. A reconstruction may have been missed.", "The remaining notes are on the crystal's structure and ground state.", "In our tests on five chlorides and bromides, the gap in r²SCAN with a U was up to 1.5 eV too narrow. We have tested no fluoride, whose gap may be several eV too narrow.", "r²SCAN+U can choose the wrong magnetic order, or give one to a crystal that really has none."], "caution": "Some of these results are doubtful; see the notes after them.", "values": {"surface_energy_J_per_m2": 0.53, "ionisation_energy_eV": 5.59, "electron_affinity_eV": 2.17, "ionisation_energy_hse06_eV": 6.34, "electron_affinity_hse06_eV": 1.74, "gap_at_face_eV": 3.42, "tensile_surface_stress_averaged_over_directions_N_per_m": 0.1, "outer_atoms_move_out_from_slab_middle_A": {"F": -0.22}, "moment_within_spheres_of_topmost_atoms_μB": {"Mn": 4.06}, "their_moment_within_spheres_in_the_crystal_μB": {"Mn": 4.27}}, "structure": {"cell": {"a": 5.602, "c": 5.535}, "sites": [["Ba", "1a", 0, 0, 0], ["Mn", "2d", "1/3", "2/3", 0.5], ["F", "6k", 0.3701, 0, 0.2901]], "relaxed_in": "r²SCAN+U (U = 1.7 eV on Mn)", "starting_structure": "a calculated one from the Alexandria database", "slab": {"atoms": 54, "thickness_A": 16.8, "surface_cell": {"a": 5.54, "b": 9.7, "gamma": 90.0}}}, "ground_state": {"method": "r²SCAN+U", "program": "dft", "energy_above_hull_meV_per_atom": 26, "magnetic_order": "ferromagnetic", "kind_of_order_is_decided_in_this_method": false}, "notes_on_the_results": {"notes": ["The surface stress isn't converged with thickness: a thinner slab gives 0.4 N/m.", "The remaining notes are on the crystal's structure and ground state.", "The magnetic order is undecided, since the lowest states are too close to rank with confidence.", "The gap depends on the order: in r²SCAN+U and on the same k-points, another state, with opposed spins and no net moment, has a gap that is 0.25 eV wider."]}, "run_times": {"this_property": ["The learned potential PET-OMat, first guess at the structure, which DFT may not use (9 atoms): 11 s on 4 vCPUs (AMD EPYC).", "The learned potential PET-OMat, screening and relaxations of candidate slabs, 3 runs (at most 96 atoms): from 61 s (1 face) to 4.6 min (12 faces) on 16 vCPUs (AMD EPYC), summing to 7.0 min.", "r²SCAN+U relaxation in a fixed cell, 8 runs (spin-polarised, cell with vacuum): from 18 s (27 atoms, 9 k-points, 4 steps) to 2.2 min (90 atoms, 6 k-points, 8 steps) on 16 vCPUs, summing to 8.7 min.", "r²SCAN+U single point, 7 runs (spin-polarised): from 15 s (9 atoms, 108 k-points) to 3.4 min (36 atoms, 12 k-points, cell with vacuum) on 4 vCPUs, summing to 6.6 min.", "r²SCAN+U single point, 9 runs (spin-polarised, cell with vacuum): from 11 s (27 atoms, 6 k-points) to 85 s (90 atoms, 8 k-points) on 16 vCPUs (AMD EPYC), summing to 5.7 min.", "r²SCAN+U single point with band energies, 4 runs (spin-polarised, cell with vacuum): from 97 s (54 atoms, 12 k-points, bands at 18 k-points) to 4.3 min (90 atoms, 8 k-points, bands at 22 k-points) on 16 vCPUs (AMD EPYC), summing to 10 min.", "r²SCAN+U single point with band energies (9 atoms, 4×4×4 k-mesh, bands at 1 k-point, spin-polarised): 8 s on 4 vCPUs (Intel Xeon).", "HSE06 single point with band energies (9 atoms, 4×4×4 k-mesh, bands at 1 k-point, spin-polarised): 31 s on 16 vCPUs (AMD EPYC).", "HSE06 single point, 4 runs (spin-polarised, cell with vacuum): from 83 s (27 atoms, 9 k-points) to 4.4 min (54 atoms, 6 k-points) on 16 vCPUs (AMD EPYC), summing to 9.6 min.", "Together these used 12 vCPU-hours.", "These runs were for 4 cuts of its faces together."]}}